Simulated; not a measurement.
{"formula": "Cr5Se8", "space_group": "C2/m", "property": "relaxed structure and formation energy", "method": {"name": "r²SCAN", "program": "dft", "known_error": "On magnetic metals in our tests, it missed measured formation enthalpies by 0.08 eV per atom and volumes by 2% on average. Its competing phases and elements may have used any of our builds. Put on one zero, their energies agreed within 0.13 meV per atom in nine of ten, but about one magnetic run in fifty ended in another state."}, "notes": ["A learned potential took the relaxation's first steps, and DFT finished it. No distortion of lower symmetry was looked for, except any that an order of spins or orbitals brings, so the crystal may be unstable against one.", "The hull is built from a list of measured and predicted phases of these elements, in the same method. Most of those were relaxed by a learned potential and then loosely by DFT, which in a few left the potential's cell as it was.", "In our tests the cohesive energies of 22 transition metals missed by 0.4 eV per atom on average, and a compound carries its elements' errors in proportion.", "The states at the Fermi level are averaged over about 0.1 eV.", "A label such as Cr1 counts that element's sites, in the structure's order.", "The formation energy is relative to antiferromagnetic bcc Cr and trigonal Se.", "Without a U, r²SCAN can turn an insulating sulfide or selenide with moments into a metal, as r²SCAN did GaV₄S₈ in our tests, though most such metals had no gap in HSE06 either.", "r²SCAN can give a metal moments that are too large, or that the real one lacks, and can choose the wrong order.", "r²SCAN's large moments on Cr made several metals' volumes over 5% too large in our tests."], "caution": "Some of these results are doubtful; see the notes after them.", "structure": {"cell": {"a": 11.695, "b": 7.244, "c": 8.51, "beta": 132.38}, "sites": [["Cr", "2a", 0, 0, 0], ["Cr", "4h", 0, 0.2702, 0.5], ["Cr", "4i", 0.2693, 0, 0.0095], ["Se", "4i", 0.0225, 0, 0.3226], ["Se", "4i", 0.4549, 0, 0.6672], ["Se", "8j", 0.2127, 0.241, 0.1694]], "relaxed_in": "r²SCAN", "before_relaxation": {"source": "a calculated one from the Materials Project", "space_group": "C2/m", "cell": {"a": 11.682, "b": 7.247, "c": 8.502, "beta": 132.31}, "sites": [["Cr", "2a", 0, 0, 0], ["Cr", "4h", 0, 0.2703, 0.5], ["Cr", "4i", 0.2697, 0, 0.0097], ["Se", "4i", 0.022, 0, 0.3223], ["Se", "4i", 0.4544, 0, 0.6671], ["Se", "8j", 0.2127, 0.2411, 0.1697]]}}, "values": {"formation_energy_eV_per_atom": -0.798, "energy_above_hull_meV_per_atom": 4, "cohesive_energy_eV_per_atom": 3.69, "band_gap_eV": 0.0, "states_at_fermi_level_per_eV_per_atom": 0.29, "unenhanced_sommerfeld_coefficient_mJ_per_K2_per_mol_of_atoms": 0.67, "density_g_per_cm3": 5.56, "volume_Å3_per_atom": 20.48, "magnetic_order": "ferromagnetic", "kind_of_order_is_decided_in_this_method": true, "net_moment_μB_per_formula_unit": 14.04, "dimensions_of_bonding": 3, "is_polar": false, "nearest_neighbours_Å": {"Cr–Se": 2.45}, "neighbours": {"Cr1": "6 Se (4 at 2.55 and 2 at 2.58 Å) [CrSe₆ octahedron, angles 87 to 93°]", "Cr2": "6 Se (2 at 2.47, 2 at 2.54 and 2 at 2.59 Å) [CrSe₆ octahedron, angles 82 to 95°]", "Cr3": "6 Se at 2.45 to 2.57 Å [CrSe₆ octahedron, angles 86 to 97°]", "Se1": "4 Cr (1 at 2.57, 1 at 2.58 and 2 at 2.59 Å)", "Se2": "3 Cr (1 at 2.45 and 2 at 2.47 Å)", "Se3": "4 Cr at 2.51 to 2.56 Å"}, "shortest_distances_of_other_pairs_Å": {"Cr–Cr": 3.1}, "lowest_mixture_of_other_formulas": [{"formula": "Cr2Se3", "space_group": "R-3", "share_of_atoms": 0.962, "formation_energy_eV_per_atom": -0.834, "structure_is_from": "the Materials Project"}, {"formula": "Se", "share_of_atoms": 0.038}], "energy_above_that_mixture_meV_per_atom": 4}, "notes_on_the_results": {"notes": ["Through its 6 Se, Cr1 shares faces with 2 Cr, and corners with 12 Cr (Cr–Se–Cr 128 to 132°). Through its 6 Se, Cr2 shares edges with 6 Cr, and corners with 4 Cr (Cr–Se–Cr 130 to 132°). Through its 6 Se, Cr3 shares a face with 1 Cr, edges with 6 Cr, and corners with 2 Cr (Cr–Se–Cr 128°).", "Another structure of this formula, one built by analogy with a form of Cr₅Te₈, in space group P-3m1, lies 19 meV per atom above the crystal.", "Not all of this formula's structures in our list were calculated, and another may lie nearer to the crystal in energy than the one that is 19 meV per atom higher.", "The relaxed crystal is itself among the listed phases, one from the Materials Project, and the Materials Project or the COD lists a sample in its space group.", "It has no gap, as the valence and conduction bands overlap, by at least 0.68 eV."]}, "run_times": {"relaxation_and_ground_state": ["r²SCAN single point (13 atoms, 32 k-points, spin-polarised): 19 s on 4 vCPUs (AMD EPYC).", "r²SCAN single point, 29 runs (spin-polarised): from 10 s (13 atoms, 180 k-points, light settings) to 77 s (26 atoms, 180 k-points) on 16 vCPUs (AMD EPYC), summing to 12 min.", "r²SCAN relaxation, 5 runs (spin-polarised): from 24 s (13 atoms, 150 k-points, 6 steps) to 69 s (26 atoms, 75 k-points, 5 steps) on 16 vCPUs (AMD EPYC), summing to 3.3 min.", "r²SCAN single point (13 atoms, 32 k-points, spin-polarised): 21 s on 4 vCPUs (AMD EPYC).", "r²SCAN relaxation (13 atoms, 150 k-points, spin-polarised, 5 steps): 27 s on 16 vCPUs (AMD EPYC).", "r²SCAN single point with band energies, 3 runs (13 atoms, 360 k-points, spin-polarised): from 27 s (bands at 38 k-points) to 58 s (bands at 258 k-points) on 16 vCPUs (AMD EPYC), summing to 1.9 min.", "Together these used 4.6 vCPU-hours."]}}